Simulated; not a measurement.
{"reaction": "Si(NiPr2)(OMe)3 → Si(OMe)3 + NiPr2", "what": "Loss of NiPr2 from (diisopropylamino)trimethoxysilane as a radical, in the gas", "ligands": {"NiPr2": "diisopropylamido", "OMe": "methoxo"}, "about": "Each species is calculated as one uncharged molecule in vacuum, in its lowest form found, whatever its form in a real solid, liquid or vapour. Molecules are chosen to fill series, and some have never been made.", "series": ["Loss of NiPr2 from M(NiPr2)(OMe)3 as a radical, in the gas", "Loss of X from Si(OMe)3X as a radical, in the gas", "Loss of NiPr2 from Si(NiPr2)Z3 as a radical, in the gas"], "method": {"program": "The DFT code, in Gaussian basis sets, with all electrons and scalar relativity (X2C).", "structures": "Shapes, conformers and spins were searched with the learned potential OrbMol-v2. The lowest few of each spin were then relaxed in PBE0-D3(BJ), which also gave the harmonic vibrations. That used x2c-TZVPPall on C and H, and the energies' basis on other atoms.", "energies": "Single points on those structures, each with a search for lower electronic states, in x2c-TZVPPall (quadruple zeta from K on) with added diffuse functions, and with no counterpoise correction. Open shells are unrestricted, and so is a singlet where that lowers it. Each species has the spin that is lowest in ωB97M-V, which is the main method. ωB97M(2) is a double hybrid.", "CCSD(T)": "On restricted Hartree–Fock orbitals, in x2c-TZVPPall, plus MP2's change on going to x2c-QZVPPall with added diffuse functions. Hf to Hg instead have cc-pwCVTZ-PP and cc-pwCVQZ-PP, with core potentials. The valence is correlated, with any shells just under it, and the rest is frozen. It isn't extrapolated to a complete basis.", "thermal_terms": "An ideal gas at 1 bar, of rigid rotors with PBE0-D3(BJ)'s unscaled harmonic vibrations. The entropy of modes under about 100 cm⁻¹ is damped by Grimme's formula. Only one conformer counts, so entropies and free energies of floppy molecules are rough. All the methods share these terms, and the spin–orbit shift.", "charges_and_bond_orders": "Intrinsic charges and spin populations come from the DFT code's own form of intrinsic atomic orbitals, and bond orders are Wiberg–Mayer indices in similar orbitals.", "spin_orbit_coupling": "Only degenerate radicals' first-order lowering is counted, from their PBE0 orbitals, or for a free atom from the DFT code's built-in PBE atom."}, "check_against_measurements": "This reaction counts as unchecked, as the check had too few cases like it. On 36 measured main-group bond enthalpies (nearly all to H, halogens or alkyls, and none of them to Ga or In), ωB97M-V is off by a mean of 10 kJ/mol (3.1%), and passes the marks that were set beforehand.", "check_of_the_search": "Of 139 random reactions that were searched again, with 2.5 times the effort and other random starts, 0 of 263 species and 2 of 32 saddles came out over 4 kJ/mol lower. The largest fall in a barrier was 41 kJ/mol (13%). The reaction enthalpies moved by a mean of 0.1 kJ/mol (0.04%). That leaves out 1 whose repeat hadn't ended.", "products_less_reactants": {"enthalpy_at_298_K_kJ_per_mol": {"ωB97M-V": 432.4, "PBE0-D3(BJ)": 400.7, "r²SCAN-D4": 382.9, "ωB97M(2)": 427.1, "CCSD(T)": 425.9}, "agreement": "The 5 values agree on its sign. They span 49 kJ/mol, or 11% of ωB97M-V's.", "its_parts_kJ_per_mol": {"ωB97M-V electronic energy": 445.1, "spin–orbit shift": 0.0, "PBE0-D3(BJ) zero-point energy": -14.8, "heating to 298 K": 2.1}, "PBE0-D3(BJ)_entropy_at_298_K_J_per_mol_K": 211, "ωB97M-V_Gibbs_energy_at_1_bar_kJ_per_mol": {"298 K": 369, "500 K": 326, "700 K": 283}, "D3(BJ)_dispersion's_part_of_PBE0's_value_kJ_per_mol": 31.6}, "the_broken_bond_in_PBE0-D3(BJ)": {"ligand": "NiPr2", "distances_Å": {"Si–N": 1.693}, "bond_order": 0.87, "relaxed_force_constant_N_per_m": 469, "ligand's_intrinsic_charge_e": -0.33, "ligand's_Bader_charge_e": -0.76, "electronic_energy_to_part_the_unrelaxed_fragments_kJ_per_mol": 445, "their_relaxation_afterwards_kJ_per_mol": {"the rest": -12, "the ligand": -21}}, "ceilings_on_the_rate": {"method": "A rough ceiling, as no path was searched: the equilibrium constant, times the rate at which the two products would rejoin if every collision of hard spheres 5 Å across did so, and at most kT/h. A barrier to rejoining, a change of spin or the need to line up makes the real rate lower, perhaps by powers of ten. It's the forward rate alone, in the high-pressure limit, so a small molecule at a reactor's pressure can be far slower, and a surface far faster. The rates aren't checked against measurements, and an error of 10 kJ/mol changes one 8-fold at 300 °C. The methods share their entropies, whose error can be tenfold too, and isn't in the spread.", "200 °C": {"log10_of_the_rate_per_s": {"ωB97M-V": -26.9, "PBE0-D3(BJ)": -23.4, "r²SCAN-D4": -21.4, "ωB97M(2)": -26.3, "CCSD(T)": -26.2}, "spread_across_methods_in_powers_of_ten": 5.5, "in_ωB97M-V": {"set_by": "the products' parting", "ΔH_kJ_per_mol": 431, "log10_of_the_prefactor_of_exp(−ΔH/RT)_per_s": 20.7}}, "300 °C": {"log10_of_the_rate_per_s": {"ωB97M-V": -18.6, "PBE0-D3(BJ)": -15.7, "r²SCAN-D4": -14.1, "ωB97M(2)": -18.1, "CCSD(T)": -18.0}, "spread_across_methods_in_powers_of_ten": 4.5, "in_ωB97M-V": {"set_by": "the products' parting", "ΔH_kJ_per_mol": 430, "log10_of_the_prefactor_of_exp(−ΔH/RT)_per_s": 20.6}}, "400 °C": {"log10_of_the_rate_per_s": {"ωB97M-V": -12.8, "PBE0-D3(BJ)": -10.3, "r²SCAN-D4": -8.9, "ωB97M(2)": -12.4, "CCSD(T)": -12.3}, "spread_across_methods_in_powers_of_ten": 3.8, "in_ωB97M-V": {"set_by": "the products' parting", "ΔH_kJ_per_mol": 429, "log10_of_the_prefactor_of_exp(−ΔH/RT)_per_s": 20.5}}}, "species": [{"species": "Si(NiPr2)(OMe)3", "name": "(diisopropylamino)trimethoxysilane", "formula": "C9H23NO3Si", "spin": "singlet", "starts_relaxed": {"by the learned potential": 48, "by DFT, until clearly higher": 2}, "in_PBE0-D3(BJ)": {"bonds_to_the_centre": [{"ligand": "NiPr2", "count": 1, "distances_Å": {"Si–N": 1.693}, "bond_order": 0.87, "relaxed_force_constant_N_per_m": 469, "ligand's_intrinsic_charge_e": -0.33}, {"ligand": "OMe", "count": 3, "distances_Å": {"Si–O": 1.637}, "bond_order": 0.75, "relaxed_force_constant_N_per_m": 461, "ligand's_intrinsic_charge_e": -0.46}], "angles_degrees": {"N–Si–O": [107, 111, 113], "O–Si–O": [104, 110, 112]}, "centre's_charge_e": {"intrinsic": 1.72, "Bader": 3.24}, "dipole_moment_D": 0.88, "highest_filled_level_eV": -6.26, "orbital_gap_eV": 6.07, "zero_point_energy_kJ_per_mol": 853.0, "entropy_at_298_K_J_per_mol_K": 606, "strongest_harmonic_infrared_bands_[cm⁻¹,km/mol]": [[816, 123], [1143, 430], [1165, 131], [1218, 290], [3119, 160]], "atoms_Å": "Si 0.000 0.000 0.000; C -0.726 1.563 -2.860; C -0.732 2.273 -1.512; C 0.510 3.133 -1.326; N -0.934 1.357 -0.390; C -2.188 1.482 0.356; C -3.410 1.180 -0.503; C -2.311 2.828 1.060; H -0.666 2.287 -3.676; H -1.634 0.973 -2.988; H 0.131 0.893 -2.936; H -1.593 2.948 -1.510; H 0.605 3.858 -2.138; H 1.406 2.512 -1.316; H 0.459 3.679 -0.382; H -2.153 0.718 1.141; H -3.520 1.909 -1.309; H -4.321 1.215 0.098; H -3.323 0.188 -0.947; H -3.222 2.863 1.661; H -2.359 3.653 0.345; H -1.458 2.999 1.717; C 2.256 -1.015 -0.992; O 1.358 0.067 -0.911; H 1.810 -1.861 -1.523; H 2.573 -1.354 0.001; H 3.139 -0.688 -1.542; C 1.170 0.938 2.207; O 0.393 -0.063 1.594; H 1.130 0.793 3.287; H 2.214 0.882 1.884; H 0.793 1.939 1.973; C -0.726 -2.575 0.496; O -0.836 -1.381 -0.241; H -0.586 -2.377 1.561; H 0.113 -3.180 0.140; H -1.645 -3.148 0.359"}}, {"species": "Si(OMe)3", "name": "trimethoxosilicon", "formula": "C3H9O3Si", "spin": "doublet", "⟨S²⟩_in_ωB97M-V": 0.751, "starts_relaxed": {"by the learned potential": 32, "by DFT, until clearly higher": 2}, "in_PBE0-D3(BJ)": {"bonds_to_the_centre": [{"ligand": "OMe", "count": 3, "distances_Å": {"Si–O": 1.635}, "bond_order": 0.82, "relaxed_force_constant_N_per_m": 456, "ligand's_intrinsic_charge_e": -0.45}], "angles_degrees": {"O–Si–O": [108]}, "centre's_charge_e": {"intrinsic": 1.34, "Bader": 2.45}, "centre's_intrinsic_spin_population": 0.73, "dipole_moment_D": 0.55, "highest_filled_level_eV": -5.62, "orbital_gap_eV": 3.81, "zero_point_energy_kJ_per_mol": 335.6, "entropy_at_298_K_J_per_mol_K": 427, "strongest_harmonic_infrared_bands_[cm⁻¹,km/mol]": [[823, 181], [1141, 726], [1209, 246], [3029, 204], [3098, 80]], "atoms_Å": "Si 0.000 0.000 0.000; C 1.445 -1.307 1.879; O 1.193 -0.985 0.527; H 1.682 -0.411 2.458; H 2.299 -1.983 1.908; H 0.588 -1.808 2.337; C 0.248 -0.805 -2.572; O 0.193 0.224 -1.608; H 0.373 -0.341 -3.551; H 1.093 -1.473 -2.386; H -0.674 -1.394 -2.581; C -0.594 2.602 0.453; O 0.165 1.447 0.743; H -0.453 2.915 -0.584; H -1.661 2.433 0.629; H -0.255 3.400 1.113"}}, {"species": "NiPr2", "name": "diisopropylaminyl radical", "formula": "C6H14N", "smiles": "CC(C)[N]C(C)C", "spin": "doublet", "⟨S²⟩_in_ωB97M-V": 0.754}], "run_times": ["search over shapes, conformers and spins, with the learned potential OrbMol-v2, 3 runs (16 to 37 atoms): 38 to 395 s each on 4 vCPUs (AMD EPYC).", "PBE0-D3(BJ) relaxations and vibrations, in the DFT code (37 atoms): 233 s on 16 vCPUs (AMD EPYC).", "single points in four functionals, with PBE0's charges and bond orders, in the DFT code (37 atoms): 175 s on 16 vCPUs (AMD EPYC).", "PBE0-D3(BJ) relaxations and vibrations, in the DFT code, 2 runs (16 to 21 atoms): 60 to 71 s each on 8 vCPUs (AMD EPYC).", "single points in four functionals, with PBE0's charges and bond orders, in the DFT code, 2 runs (16 to 21 atoms): 38 to 65 s each on 8 vCPUs (AMD EPYC).", "CCSD(T) in a triple-zeta basis, and MP2 in a quadruple-zeta one, in the DFT code (37 atoms): 73 s on one H200.", "CCSD(T) in a triple-zeta basis, and MP2 in a quadruple-zeta one, in the DFT code (16 atoms): 532 s on 16 vCPUs (AMD EPYC).", "CCSD(T) in a triple-zeta basis, and MP2 in a quadruple-zeta one, in the DFT code, in which at least one calculation stopped for want of memory (21 atoms): 104 s on 16 vCPUs (AMD EPYC).", "CCSD(T) in a triple-zeta basis, and MP2 in a quadruple-zeta one, in the DFT code (21 atoms): 586 s on 32 vCPUs (AMD EPYC).", "PBE0-D3(BJ) single points of the two unrelaxed fragments, in the DFT code (21 atoms): 12 s on 8 vCPUs (Intel Xeon)."]}